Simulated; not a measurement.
{"formula": "Ba2AgAu", "space_group": "Pmc2_1", "property": "electric field gradients and quadrupole couplings", "method": {"name": "r²SCAN", "program": "dft", "known_error": "These runs use's own PAW data, which differ from the ground state's."}, "notes": ["The gradients are for atoms at rest. Vzz is the tensor's principal value of largest size. A coupling is the size of eQVzz/h, for the isotope's tabulated quadrupole moment Q (Stone, IAEA, INDC(NDS)-0833, 2021). A site's number counts its element's sites in the structure's order.", "Spin–orbit coupling is left out, which can move the gradients at and beside Au. In our tests it moved some heavy elements' by next to nothing, and Bi's in Bi₂Se₃ by over half."], "caution": "Some of these results are doubtful; see the notes after them.", "structure": {"cell": {"a": 4.946, "b": 6.533, "c": 8.59}, "sites": [["Ba", "2a", 0, 0.1124, 0], ["Ba", "2b", 0.5, 0.3784, 0.3652], ["Ag", "2a", 0, 0.3716, 0.6504], ["Au", "2b", 0.5, 0.1287, 0.7204]], "relaxed_in": "r²SCAN", "starting_structure": "a calculated one from the Open Quantum Materials Database"}, "values": {"sites": {"Ba1": {"Vzz_1e21_V_per_m2": 6.79, "asymmetry": 0.7, "isotope": "137Ba", "quadrupole_coupling_size_MHz": 38.7, "highest_NQR_line_MHz": 20.9}, "Ba2": {"Vzz_1e21_V_per_m2": -5.77, "asymmetry": 0.66, "isotope": "137Ba", "quadrupole_coupling_size_MHz": 32.9, "highest_NQR_line_MHz": 17.6}, "Ag": {"Vzz_1e21_V_per_m2": 5.86, "asymmetry": 0.79}, "Au": {"Vzz_1e21_V_per_m2": 13.5, "asymmetry": 0.6, "Vzz_axis": "at 88° to its shortest bond (to Ag)", "isotope": "197Au", "quadrupole_coupling_size_MHz": 179, "highest_NQR_line_MHz": 94.9}}}, "ground_state": {"method": "r²SCAN", "program": "dft", "energy_above_hull_meV_per_atom": 0, "magnetic_order": "none"}, "notes_on_the_results": {"notes": ["By Löwdin's projections in the DFT code, Au's d orbitals hold 9.73 electrons, and dxy + dx²−y² − (dxz + dyz)/2 − dz² is 0.00, with z along the axis of Vzz. These counts move charge from anions to cations, so they compare only between sites with like neighbours, and to about 0.03 electron. A positive imbalance makes Vzz more positive, but uneven p orbitals, which aren't counted, often outweigh it.", "The gradient at Au is less sure than the known error says. Those of linear gold(I) were 11 to 38% too small, and those of square-planar gold(III) up to 1.9 mm/s off, most of all where the measured one is near zero.", "At Ba1, Ba2 and Ag, a coarser mesh of k-points may change the gradient by up to a quarter, or by 0.04 × 10²¹ V/m² where it is small."]}, "run_times": {"this_property": ["r²SCAN single point with electric field gradients (8 atoms, 1,386 k-points): 2.4 min on 4 vCPUs (Intel Xeon).", "r²SCAN single point with electric field gradients on a coarser k-mesh as a check (8 atoms, 672 k-points): 93 s on 4 vCPUs (Intel Xeon).", "r²SCAN single point (8 atoms, 300 k-points): 60 s on 4 vCPUs (AMD EPYC).", "Together these used 20 vCPU-minutes."]}}